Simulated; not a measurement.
{"formula": "Ba3Au2Sn3", "space_group": "Cmcm", "property": "Mössbauer parameters", "of": {"nucleus": "119Sn"}, "method": {"name": "r²SCAN", "program": "dft", "known_error": "In our tests its isomer shifts missed 27 measured ones by 0.12 mm/s on average, and its splittings were typically a quarter off, and too large for tin(II)."}, "notes": ["The parameters are for atoms at rest. Velocities are for the γ ray of 23.87 keV. The splitting has the sign of eQVzz, for the excited level's tabulated quadrupole moment Q of −132 mb (Stone, IAEA, INDC(NDS)-0833, 2021). A site's number counts its element's sites in the structure's order.", "The isomer shift is against CaSnO₃ or SnO₂, from the density at the nucleus by a straight line that is fitted to the measured shifts of 27 sites. How well it ranks similar crystals hasn't been tested.", "Spin–orbit coupling is left out, which can move the gradients at and beside Au and Sn. In our tests it moved some heavy elements' by next to nothing, and Bi's in Bi₂Se₃ by over half.", "Where the asymmetry is near 1, the signs and Vzz's axis say little."], "structure": {"cell": {"a": 4.731, "b": 12.77, "c": 17.853}, "sites": [["Ba", "4c", 0, 0.0691, 0.25], ["Ba", "8f", 0, 0.3546, 0.0964], ["Au", "8f", 0, 0.3529, 0.623], ["Sn", "4c", 0, 0.7802, 0.25], ["Sn", "8f", 0, 0.0829, 0.0523]], "relaxed_in": "r²SCAN", "starting_structure": "a calculated one from the Alexandria database"}, "values": {"sites": {"Sn1": {"isomer_shift_mm_per_s": 2.03, "quadrupole_splitting_mm_per_s": -0.79, "Vzz_1e21_V_per_m2": 8.61, "asymmetry": 0.83, "Vzz_axis": "along a"}, "Sn2": {"isomer_shift_mm_per_s": 2.01, "quadrupole_splitting_mm_per_s": 0.43, "Vzz_1e21_V_per_m2": -5.21, "asymmetry": 0.05, "Vzz_axis": "at 85° to its shortest bond (to Au)"}}, "mean_isomer_shift_mm_per_s": 2.02}, "ground_state": {"method": "r²SCAN", "program": "dft", "energy_above_hull_meV_per_atom": 43, "magnetic_order": "none"}, "notes_on_the_results": {"notes": ["By Löwdin's projections, Sn1's valence shell holds 1.47 s and 3.11 p electrons, of which the p orbital along the axis of Vzz holds 0.95 electrons, and the two across it 1.08 each on average; Sn2's valence shell holds 1.43 s and 3.00 p electrons, of which the p orbital along the axis of Vzz holds 1.08 electrons, and the two across it 0.96 each on average. These counts move charge from anions to cations, so they compare only between sites with like neighbours, and to about 0.03 electron. In our tests an imbalance of under 0.2 electron followed the gradient poorly. In a few test crystals an s electron was worth about +3.6 mm/s of shift, and a p electron −0.4."]}, "run_times": {"this_property": ["r²SCAN single point with electric field gradients, 2 runs (16 atoms): 22 s (192 k-points) and 59 s (450 k-points) on 16 vCPUs.", "r²SCAN single point (16 atoms, 192 k-points): 27 s on 16 vCPUs (AMD EPYC).", "Together these used 29 vCPU-minutes."]}}